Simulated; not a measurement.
{"formula": "La(SeO3)Cl", "space_group": "Pnma", "property": "electric field gradients and quadrupole couplings", "method": {"name": "r²SCAN", "program": "dft", "known_error": "In our tests on 74 crystals, 83 quadrupole couplings of various elements lay typically 10% from the measured ones, and within 25% four times in five, though small ones can be far off."}, "notes": ["The gradients are for atoms at rest. Vzz is the tensor's principal value of largest size. A coupling is the size of eQVzz/h, for the isotope's tabulated quadrupole moment Q (Stone, IAEA, INDC(NDS)-0833, 2021). A site's number counts its element's sites in the structure's order.", "The remaining notes are on the crystal's structure and ground state.", "The gap in r²SCAN is typically 20 to 30% too narrow, by our tests."], "caution": "Some of these results are doubtful; see the notes after them.", "structure": {"cell": {"a": 7.51, "b": 7.319, "c": 9.249}, "sites": [["La", "4c", 0.1184, 0.25, 0.0369], ["Se", "4c", 0.2151, 0.25, 0.629], ["Cl", "4c", 0.4587, 0.25, 0.1793], ["O", "4c", 0.2528, 0.25, 0.8076], ["O", "8d", 0.1462, 0.578, 0.0692]], "relaxed_in": "r²SCAN", "starting_structure": "a guess, made by putting other elements into another crystal's structure, and relaxing or resizing it with learned potentials"}, "values": {"sites": {"La": {"Vzz_1e21_V_per_m2": -8.02, "asymmetry": 0.86, "isotope": "139La", "quadrupole_coupling_size_MHz": 39.9, "highest_NQR_line_MHz": 7.88}, "Se": {"Vzz_1e21_V_per_m2": -36.0, "asymmetry": 0.16}, "Cl": {"Vzz_1e21_V_per_m2": 3.51, "asymmetry": 0.4, "Vzz_axis": "at 21° to its shortest bond (to La)", "isotope": "35Cl", "quadrupole_coupling_size_MHz": 6.93, "highest_NQR_line_MHz": 3.55}, "O1": {"Vzz_1e21_V_per_m2": 13.1, "asymmetry": 0.16, "isotope": "17O", "quadrupole_coupling_size_MHz": 8.08, "highest_NQR_line_MHz": 2.41}, "O2": {"Vzz_1e21_V_per_m2": 13.2, "asymmetry": 0.08, "isotope": "17O", "quadrupole_coupling_size_MHz": 8.15, "highest_NQR_line_MHz": 2.44}}}, "ground_state": {"method": "r²SCAN", "program": "dft", "energy_above_hull_meV_per_atom": 0, "magnetic_order": "none"}, "notes_on_the_results": {"notes": ["By Löwdin's projections, Cl's p orbital along the axis of Vzz holds 1.77 electrons, and the two across it 1.89 each on average. These counts move charge from anions to cations, so they compare only between sites with like neighbours, and to about 0.03 electron. In our tests an imbalance of under 0.2 electron followed the gradient poorly.", "Where the asymmetry is near 1, Vzz's sign and axis say little."]}, "run_times": {"this_property": ["r²SCAN single point with electric field gradients (24 atoms, 72 k-points): 60 s on 4 vCPUs (Intel Xeon).", "r²SCAN single point (24 atoms, 72 k-points): 2.1 min on 4 vCPUs (Intel Xeon).", "Together these used 12 vCPU-minutes."]}}